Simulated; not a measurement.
{"formula": "ZnS", "space_group": "F-43m", "property": "a first look at the mean thermal expansion and, from orthorhombic up, each axis's", "method": {"name": "quasi-harmonic phonons in a learned potential, starting from the crystal as relaxed in r²SCAN", "program": "the learned potential PET-OMat", "settings": {"potential": "PET-OMat"}, "run_in": "PET-OMat", "by_quantity": ["bulk modulus: PET-OMat, Reuss's bound at 300 K, on a structure that the potential relaxed and DFT didn't", "Grüneisen parameter, linear thermal expansion: PET-OMat, quasi-harmonic to first order, on a structure that the potential relaxed and DFT didn't, at 300 K", "heat capacity: PET-OMat, quasi-harmonic to first order, at constant pressure, on a structure that the potential relaxed and DFT didn't, at 300 K", "mean linear thermal expansion: PET-OMat, quasi-harmonic to first order, on a structure that the potential relaxed and DFT didn't"], "in_general": "The potential, not DFT, relaxes the crystal, whose phonons are calculated with it pulled and pushed. Grüneisen's relation gives the expansion, at the volume of 0 K. A potential's phonons can change erratically with strain. Which axis expands most is often wrong. The potential gives the forces and stresses. Our own scripts relax the crystal and take its compliance and force constants by finite differences, phonopy interpolates those, and the scripts sum over the modes.", "caveats": ["This first-order formula was chosen here over the full quasi-harmonic one because it matched measured expansions better, and this crystal may have been among those compared."]}, "notes": ["Thermal expansion, quasi-harmonic to first order, in the learned potential PET-OMat, which learned PBE. The potential itself relaxed the crystal, to 20.20 Å³ per atom, and every value here is for that structure, which DFT didn't relax. The phonons are on a dense mesh, with the crystal pulled and pushed a little. It leaves out electrons, spins, defects, melting and other changes of phase, and any anharmonicity beyond the modes' shift with strain."], "structure": {"cell": {"a": 5.39}, "sites": [["Zn", "4a", 0, 0, 0], ["S", "4c", 0.25, 0.25, 0.25]], "relaxed_in": "r²SCAN", "starting_structure": "a measured one from the Crystallography Open Database"}, "values": {"mean_linear_thermal_expansion_at_300_K_by_a_learned_potential_in_10⁻⁶/K": 7.4, "mean_linear_thermal_expansion_from_300_to_1000_K_by_a_learned_potential_in_10⁻⁶/K": 8.3, "mean_Grüneisen_parameter_at_300_K_by_a_learned_potential": 0.82, "thermal_pressure_coefficient_at_300_K_by_a_learned_potential_in_MPa/K": 1.51, "Reuss_bulk_modulus_at_300_K_by_a_learned_potential_in_GPa": "67.2 (and 69.6 at 0 K without vibrations)", "heat_capacity_at_constant_pressure_at_300_K_by_a_learned_potential_in_J/(K·mol_of_atoms)": 22.8, "thermal_expansion_along_a_at_300_K_by_a_learned_potential_in_10⁻⁶/K": 7.4, "thermal_expansion_along_b_at_300_K_by_a_learned_potential_in_10⁻⁶/K": 7.4, "thermal_expansion_along_c_at_300_K_by_a_learned_potential_in_10⁻⁶/K": 7.4}, "notes_on_the_results": {"notes": ["At 300 K the mean linear coefficient is 7.4 × 10⁻⁶/K. The mean coefficient is 2.3 at 100 K, 6.1 at 200 K, 7.9 at 400 K, 8.2 at 500 K, 8.4 at 700 K, 8.6 at 1000 K and 8.6 at 1300 K, and averages 8.3 from 300 to 1000 K. The modes and the stiffness are kept as at 0 K, so a real crystal's coefficient usually rises further when hot.", "At 300 K the coefficient is the mean Grüneisen parameter, 0.82, times the heat capacity, 1.86 J/(K cm³), over three times the bulk modulus, 68.2 GPa by Reuss's bound, all at the volume that zero-point motion gives at 0 K. The first two multiply to the thermal pressure coefficient, by which the pressure rises at fixed volume: 1.51 MPa/K.", "The lowest third of the modes, at 86 cm⁻¹ on average and with 81% of their kinetic energy on Zn, have a Grüneisen parameter of −0.29, and add −1.0 × 10⁻⁶/K to the mean coefficient. For the middle third (222 cm⁻¹, 57% on Zn) those are 1.39 and 4.2, and for the highest (305 cm⁻¹, 88% on S) 1.49 and 4.2.", "Zero-point motion changes the static crystal's volume by +0.55%, and warming to 300 K by a further +0.35%. That takes the bulk modulus from the static crystal's 69.6 GPa to 67.2. The heat capacity at 300 K is 22.7 J/(K·mol of atoms) at constant volume, and 22.8 at constant pressure."]}, "run_times": {"this_calculation": ["The learned potential PET-OMat, relaxation (2 atoms): 6 s on 4 vCPUs (Intel Xeon).", "The learned potential PET-OMat, relaxation, and quasi-harmonic phonons in supercells (2-atom unit cell): 20 s on 4 vCPUs (Intel Xeon).", "Together these used 1.7 vCPU-minutes."]}}